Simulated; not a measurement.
{"formula": "TlCrO4F", "space_group": "C2/m", "property": "orbital make-up of the electronic states", "method": {"name": "r²SCAN, with Löwdin's projections of the states", "program": "our DFT code", "known_error": "In our tests on 61 crystals, our DFT code and VASP agreed within 0.05 eV on a centre and 1 point on a share nine times in ten, but another choice of orbitals often changes a share by 10 to 60% of itself, and typically moves a centre by 0.1 eV, or by 0.3 for an early metal's d and 0.7 for a metal's p."}, "notes": ["Our DFT code projects the states on free atoms' orbitals, made orthogonal by Löwdin's method, and our own script averages over energy, so counts and shares are approximate.", "A shell's centre is the mean energy of the middle 80% of its filled states, over all its element's atoms, and its marks are the means around their 10% and 90% points. Its count includes its share of the bonds, so a formally empty shell has one too.", "What a shell has below the lowest energy that is counted, as in the 2s bands of N, O and F, is left out, so its count can be short.", "Energies are from the valence-band top, and states are counted down to −12 eV, or −17 for Tl 6s. A shell may have gaps between its marks, so its centre is a mean and needn't be a level. Weight in a distant band can pull a mark far out, and the centre too.", "The shares of the highest filled and the lowest empty state are means over any states that are degenerate with them. Those within 0.3 eV can differ, since a flatter band nearby can outweigh that state.", "The rest of the states lies in shells that aren't named, such as most elements' outer s, or in no orbital, as between the atoms. Most metals' empty p shells aren't projected on, so their neighbours' counts and shares take in part of that weight.", "These states are calculated without spin–orbit coupling, which would split Tl 6p.", "The remaining notes are on the crystal's structure and ground state.", "The gap in r²SCAN is typically 20 to 30% too narrow, by our tests."], "structure": {"cell": {"a": 8.56, "b": 7.032, "c": 8.793, "beta": 119.84}, "sites": [["Tl", "4i", 0.1705, 0, 0.2175], ["Cr", "4i", 0.3412, 0, 0.6788], ["O", "4i", 0.178, 0, 0.472], ["O", "4i", 0.4677, 0, 0.3188], ["O", "8j", 0.1759, 0.3121, 0.2202], ["F", "4i", 0.1248, 0, 0.9492]], "relaxed_in": "r²SCAN", "starting_structure": "a calculated one from the Alexandria database"}, "values": {"filled_shells": {"Tl 6s": {"electrons_per_atom": 0.6, "centre_eV": -5.6, "lower_mark_eV": -5.9, "upper_mark_eV": -3.7}, "Tl 6p": {"electrons_per_atom": 0.6, "centre_eV": -3.42, "lower_mark_eV": -4.2, "upper_mark_eV": -1.5}, "Cr 3d": {"electrons_per_atom": 3.9, "centre_eV": -3.42, "lower_mark_eV": -4.7, "upper_mark_eV": -2.4}, "O 2p": {"electrons_per_atom": 4.7, "centre_eV": -1.92, "lower_mark_eV": -4.5, "upper_mark_eV": -0.2}, "F 2p": {"electrons_per_atom": 5.6, "centre_eV": -2.17, "lower_mark_eV": -4.4, "upper_mark_eV": -1.3}}, "shares_within_0.3_eV_of_the_valence_band_top_percent": {"O 2p": 95, "F 2p": 2, "the rest": 2}, "shares_within_0.3_eV_of_the_conduction_band_bottom_percent": {"Cr 3d": 40, "Tl 6s": 23, "O 2p": 22, "F 2p": 5, "Tl 6p": 1, "the rest": 9}, "shares_of_the_highest_filled_state_percent": {"O 2p": 94, "F 2p": 3, "the rest": 3}, "shares_of_the_lowest_empty_state_percent": {"Cr 3d": 39, "Tl 6s": 27, "O 2p": 20, "F 2p": 4, "Tl 6p": 1, "the rest": 9}}, "ground_state": {"method": "r²SCAN", "program": "our DFT code", "energy_above_hull_meV_per_atom": 39, "magnetic_order": "none"}, "run_times": {"this_property": ["Our DFT code, r²SCAN single point with density of states (14 atoms, 5×5×5 k-mesh, 11×11×11 k-mesh for the density of states): 53 s on 16 vCPUs (Intel Xeon)."]}}